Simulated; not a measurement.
{"formula": "LiSb2F7", "space_group": "Pnma", "property": "one free layer's structure and bands, and the energy to peel it off the crystal", "method": {"name": "r²SCAN+rVV10, with HSE06 for the gap that is marked so", "program": "dft", "known_error": "In our tests its exfoliation energies lay within the wide scatter of measurements for three crystals and 35% under the one measurement for a fourth, the gaps of 11 monolayers were on average a fifth narrower than tunnelling spectra give on a substrate (which itself narrows them), and the ionisation energies of three dichalcogenides were within 0.15 eV of the usual values on a substrate, so that with the narrow gaps their affinities came out 0.4 to 0.6 eV too large, while wide-gap BN's ionisation energy was 1.5 eV too small. Those tests were all without HSE06."}, "notes": ["Energies are for each Å² that the layer has in the crystal.", "X lies along the layer's a, and Y along its b.", "The layer's other figures leave out spin–orbit coupling.", "The layer was relaxed with about 14 Å of vacuum between its images, keeping its symmetry, and wasn't tested for distortions or unstable vibrations. Its cell is converged to about 0.3% by its stress, with any steps made between relaxations in fixed cells.", "The space group and the ground state are the bulk crystal's, as are the sizes of the errors in the later notes, though their warnings about the method hold for the layer too.", "The remaining notes are on the crystal's structure and ground state.", "The gap of a halide in r²SCAN+rVV10 is typically 25 to 35% too narrow, by our tests."], "caution": "Some of these results are doubtful; see the notes after them.", "structure": {"free_layer": {"layer_group_in_its_standard_setting": "pb2_1m", "cell": {"a": 4.368, "b": 8.417, "gamma": 90.0}, "columns": ["element", "x", "y", "height_Å"], "atoms": [["Li", 0.0501, 0.5369, 0.0], ["Li", 0.9498, 0.0369, 0.0], ["Sb", 0.4888, 0.3255, -2.175], ["Sb", 0.5112, 0.8255, -2.175], ["Sb", 0.4888, 0.3255, 2.175], ["Sb", 0.5112, 0.8255, 2.175], ["F", 0.2224, 0.8111, -3.632], ["F", 0.7776, 0.3111, -3.632], ["F", 0.2279, 0.9827, -1.444], ["F", 0.7721, 0.4827, -1.444], ["F", 0.2634, 0.6594, -1.361], ["F", 0.7366, 0.1594, -1.361], ["F", 0.3145, 0.3481, 0.0], ["F", 0.6855, 0.848, 0.0], ["F", 0.2634, 0.6594, 1.361], ["F", 0.7366, 0.1594, 1.361], ["F", 0.2279, 0.9827, 1.444], ["F", 0.7721, 0.4827, 1.444], ["F", 0.2224, 0.8111, 3.632], ["F", 0.7776, 0.3111, 3.632]], "relaxed_in": "r²SCAN+rVV10"}, "bulk_crystal": {"cell": {"a": 8.516, "b": 14.351, "c": 4.631}, "sites": [["Li", "4c", 0.0821, 0.25, 0.1449], ["Sb", "8d", 0.1086, 0.5992, 0.2864], ["F", "4c", 0.4087, 0.25, 0.6259], ["F", "8d", -0.0058, 0.6567, 0.6022], ["F", "8d", 0.1495, -0.0019, 0.5974], ["F", "8d", 0.1978, 0.153, 0.9432]], "relaxed_in": "r²SCAN+rVV10", "starting_structure": "a calculated one from the Materials Project"}}, "values": {"exfoliation_energy_meV_per_Å2": 53.2, "exfoliation_energy_meV_per_atom": 105, "exfoliation_energy_without_relaxing_the_layer_meV_per_Å2": 68.8, "layer_band_gap_eV": 4.52, "layer_gap_is_direct": false, "layer_least_direct_gap_eV": 4.95, "layer_valence_top_at": "X", "layer_conduction_bottom_at": "Γ", "layer_band_gap_hse06_eV": 5.43, "layer_band_gap_with_spin_orbit_eV": 4.49, "layer_ionisation_energy_eV": 8.44, "layer_electron_affinity_eV": 3.92, "layer_magnetic_order": "none", "layer_thickness_between_outermost_nuclei_Å": 7.26, "layer_strain_when_freed_percent": {"least": -5.7, "greatest": -1.2}, "layer_spacing_in_the_crystal_Å": 7.18, "shortest_contact_between_layers_Å": 2.67}, "ground_state": {"method": "r²SCAN+rVV10", "program": "dft", "energy_above_hull_meV_per_atom": 0, "magnetic_order": "none"}, "notes_on_the_results": {"notes": ["Where the edges lie is less sure than the gap, since other valleys may come close.", "In HSE06, by the DFT code, at the same positions and without spin–orbit coupling, the layer's gap is 5.43 eV, indirect by 0.44 eV. The crystal's gap in HSE06 is 5.93 eV.", "In the DFT code's r²SCAN+rVV10, the layer's gap is 4.49 eV with spin–orbit coupling and 4.52 eV without.", "The shortest contact between the crystal's layers is Sb–F, which may be partly a chemical bond, unlike those in the van der Waals crystals of our tests.", "The longer bonds between the layers would make the crystal count as three-dimensional if all were about 0.1 Å shorter, so calling it layered says little about how firmly the layers hold.", "The remaining notes are on the crystal's structure and ground state.", "Learned potentials relaxed some other structures of this formula and put them higher, and DFT didn't calculate them, so one may still be lower."]}, "run_times": {"this_property": ["r²SCAN+rVV10 single point, 11 runs (40 atoms, 30 k-points): 9 to 18 s each on 16 vCPUs (AMD EPYC), summing to 2.4 min.", "r²SCAN+rVV10 single point, 3 runs (20 atoms, cell with vacuum): from 24 s (18 k-points) to 27 s (15 k-points) on 4 vCPUs (AMD EPYC), summing to 77 s.", "r²SCAN+rVV10 relaxation in a fixed cell, 7 runs (20 atoms, 15 k-points, cell with vacuum): from 10 s (6 steps) to 19 s (8 steps) on 16 vCPUs (AMD EPYC), summing to 95 s.", "r²SCAN+rVV10 single point with band energies, 4 runs (20 atoms, 18 k-points): from 18 s (bands at 32 k-points, cell with vacuum) to 21 s (bands at 32 k-points) on 16 vCPUs (AMD EPYC), summing to 78 s.", "HSE06 single point with band energies, 2 runs (bands at 1 k-point): 22 s (20 atoms, 15 k-points, cell with vacuum) and 28 s (40 atoms, 18 k-points) on 32 vCPUs (AMD EPYC).", "r²SCAN+rVV10+SOC single point with band energies (20 atoms, 15 k-points, bands at 14 k-points, cell with vacuum): 36 s on 16 vCPUs (AMD EPYC).", "Together these used 2.1 vCPU-hours."]}}